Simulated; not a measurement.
{"formula": "KRh2As2", "space_group": "I4/mmm", "property": "shifts of the vibrations at Γ with pressure", "method": {"name": "harmonic modes at Γ, from force constants by perturbation theory in r²SCAN, in cells with 2% less and more volume, with the shape and atoms relaxed", "program": "The DFT code, with our own scripts for the modes and their slopes", "known_error": "In our only test on a metal, Sb, the slope was nearly twice the measured one, while in 14 insulators without moments, half of 62 measured slopes, all under 10 cm⁻¹ per GPa, were met within 0.4."}, "notes": ["A Grüneisen parameter is −d ln ν/d ln V, and a slope is that times the frequency over the bulk modulus, both at zero pressure and 0 K.", "In our tests, two codes' Grüneisen parameters differed by up to 0.15 for lines above 170 cm⁻¹, and mostly by up to 0.4 for those from 90 to 150, and none under 90 was compared. For a line near 90 cm⁻¹ that pressure softens fast, they were −5.9 and −4.4.", "In our tests on 20 non-magnetic metals in r²SCAN, 1.5 times the k-points along each axis changed the highest line's Grüneisen parameter by 3% or less in 18, and by 10 and 14% in the other two.", "The k-points can move a metal's low modes far: in our tests a denser mesh raised one by half in one metal, and made a large imaginary one real in another."], "caution": "Some of these results are doubtful; see the notes after them.", "values": {"highest_mode_slope_cm-1_per_GPa": 4.2, "highest_mode_gruneisen_parameter": 0.71, "least_gruneisen_parameter_of_modes_from_50_cm-1": 0.4, "modes": [{"frequency_cm-1": 101, "symmetry": "Eu", "allowed_in": "infrared", "gruneisen_parameter": 3.4, "slope_cm-1_per_GPa": 7.6, "kinetic_energy_and_motion": "K 89%"}, {"frequency_cm-1": 118, "symmetry": "A2u", "allowed_in": "infrared", "gruneisen_parameter": 3.6, "slope_cm-1_per_GPa": 9.5, "kinetic_energy_and_motion": "K 90%"}, {"frequency_cm-1": 139, "symmetry": "Eg", "allowed_in": "Raman", "gruneisen_parameter": 0.4, "slope_cm-1_per_GPa": 1.3, "kinetic_energy_and_motion": "As 77%, Rh 23%"}, {"frequency_cm-1": 163, "symmetry": "B1g", "allowed_in": "Raman", "gruneisen_parameter": 0.6, "slope_cm-1_per_GPa": 2.3, "kinetic_energy_and_motion": "Rh 100%"}, {"frequency_cm-1": 233, "symmetry": "Eu", "allowed_in": "infrared", "gruneisen_parameter": 0.56, "slope_cm-1_per_GPa": 2.9, "kinetic_energy_and_motion": "As 60%, Rh 39%; stretches Rh–As"}, {"frequency_cm-1": 241, "symmetry": "A1g", "allowed_in": "Raman", "gruneisen_parameter": 0.59, "slope_cm-1_per_GPa": 3.1, "kinetic_energy_and_motion": "As 100%"}, {"frequency_cm-1": 244, "symmetry": "A2u", "allowed_in": "infrared", "gruneisen_parameter": 0.58, "slope_cm-1_per_GPa": 3.1, "kinetic_energy_and_motion": "As 59%, Rh 41%; stretches Rh–As"}, {"frequency_cm-1": 268, "symmetry": "Eg", "allowed_in": "Raman", "gruneisen_parameter": 0.71, "slope_cm-1_per_GPa": 4.2, "kinetic_energy_and_motion": "Rh 77%, As 23%; stretches Rh–As"}], "bulk_modulus_GPa": 45, "percent_change_of_axes_for_1_percent_of_volume": {"a": 0.15, "c": 0.71}}, "structure": {"cell": {"a": 3.997, "c": 13.425}, "sites": [["K", "2a", 0, 0, 0], ["Rh", "4d", 0, 0.5, 0.25], ["As", "4e", 0, 0, 0.3524]], "relaxed_in": "r²SCAN", "starting_structure": "a calculated one from the Materials Project"}, "ground_state": {"method": "r²SCAN", "program": "dft", "energy_above_hull_meV_per_atom": 0, "magnetic_order": "none"}, "notes_on_the_results": {"notes": ["If it's really a metal, free electrons largely hide the infrared lines.", "A separate calculation of its harmonic spectrum, by frozen waves, found no imaginary mode at its own wavevectors."]}, "run_times": {"this_property": ["r²SCAN relaxation in a fixed cell, 5 runs (5 atoms, 800 k-points): from 7 s (1 step) to 27 s (3 steps) on 4 vCPUs, summing to 93 s.", "r²SCAN DFPT Γ-point phonons with their ground state, 3 runs (5 atoms, 800 k-points): 2.5 to 4.3 min each on 16 vCPUs (Intel Xeon), summing to 10 min.", "Together these used 2.8 vCPU-hours."]}}